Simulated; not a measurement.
{"formula": "Y4RuPt", "space_group": "C2/c", "property": "orbital make-up of the electronic states", "method": {"name": "r²SCAN, with Löwdin's projections of the states", "program": "our DFT code", "known_error": "In our tests on 61 crystals, our DFT code and VASP agreed within 0.05 eV on a centre and 1 point on a share nine times in ten, but another choice of orbitals often changes a share by 10 to 60% of itself, and typically moves a centre by 0.1 eV, or by 0.3 for an early metal's d and 0.7 for a metal's p."}, "notes": ["Our DFT code projects the states on free atoms' orbitals, made orthogonal by Löwdin's method, and our own script averages over energy, so counts and shares are approximate.", "A shell's centre is the mean energy of the middle 80% of its filled states, over all its element's atoms, and its marks are the means around their 10% and 90% points. Its count includes its share of the bonds, so a formally empty shell has one too.", "Energies are from the Fermi level, and states are counted down to −12 eV, or −17 for Y 4d. A shell may have gaps between its marks, so its centre is a mean and needn't be a level. Weight in a distant band can pull a mark far out, and the centre too.", "Densities of states are of both spins, and are converged to about 5%, except beside narrow peaks and in dips. Those at the Fermi level are averaged over about 0.1 eV, so beside a steep edge they take in its tail.", "The rest of the states lies in shells that aren't named, such as most elements' outer s, or in no orbital, as between the atoms. Most metals' empty p shells aren't projected on, so their neighbours' counts and shares take in part of that weight.", "The d shell of Y is wide enough to take in part of the neighbours' states, so its weight in the filled states and at the Fermi level can be too high.", "These states are calculated without spin–orbit coupling, which would split Pt 5d."], "structure": {"cell": {"a": 9.01, "b": 13.028, "c": 6.386, "beta": 124.93}, "sites": [["Y", "8f", 0.1281, 0.1769, 0.1], ["Y", "8f", 0.2014, 0.4374, 0.2744], ["Ru", "4e", 0, 0.998, 0.25], ["Pt", "4e", 0, 0.6352, 0.25]], "relaxed_in": "r²SCAN", "starting_structure": "a calculated one from the Alexandria database"}, "values": {"filled_shells": {"Y 4d": {"electrons_per_atom": 2.0, "centre_eV": -1.97, "lower_mark_eV": -4.0, "upper_mark_eV": -0.2}, "Ru 4d": {"electrons_per_atom": 7.5, "centre_eV": -2.17, "lower_mark_eV": -3.0, "upper_mark_eV": -1.3}, "Pt 5d": {"electrons_per_atom": 9.0, "centre_eV": -3.74, "lower_mark_eV": -4.0, "upper_mark_eV": -3.0}}, "states_at_the_fermi_level_per_eV_per_atom": 0.97, "mean_states_per_eV_per_atom_in_ranges_from_the_fermi_level": {"−1.5 to 0 eV": 0.65, "−0.3 to 0 eV": 0.77, "0 to 0.3 eV": 1.02, "0 to 1.5 eV": 1.07}, "shares_at_the_fermi_level_percent": {"Y 4d": 72, "Ru 4d": 5, "Pt 5d": 3, "the rest": 20}, "states_at_the_fermi_level_per_eV_per_atom_of_its_element": {"Y 4d": 1.05, "Ru 4d": 0.3, "Pt 5d": 0.16}}, "ground_state": {"method": "r²SCAN", "program": "our DFT code", "energy_above_hull_meV_per_atom": 21, "magnetic_order": "none"}, "notes_on_the_results": {"notes": ["Within 1.5 eV of the Fermi level the density of states, per eV and atom and averaged over about 0.1 eV, is highest (1.21) at +1.30 eV. Within 1.5 eV of the Fermi level it is lowest (0.42) at −0.90 eV."]}, "run_times": {"this_property": ["Our DFT code, r²SCAN single point with density of states (12 atoms, 6×6×6 k-mesh, 12×12×12 k-mesh for the density of states): 59 s on 16 vCPUs (AMD EPYC)."]}}